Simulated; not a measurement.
{"formula": "YCu2Br6", "space_group": "C2/c", "property": "relaxed structure and formation energy", "method": {"name": "r²SCAN+U+rVV10 (U = 3 eV on Cu)", "program": "dft", "known_error": "On oxides, oxysalts and halides of mono- and divalent Cu in our tests, each left out of the fit of its elements' energies, it missed measured formation enthalpies by 0.02 eV per atom on average. Its competing phases and elements may have used any of our builds. Put on one zero, their energies agreed within 0.13 meV per atom in nine of ten, but about one magnetic run in fifty ended in another state."}, "notes": ["DFT took every step of the relaxation. No distortion of lower symmetry was looked for, except any that an order of spins or orbitals brings, so the crystal may be unstable against one.", "The hull is built from a list of measured and predicted phases of these elements, in the same method. Most of those were relaxed by a learned potential and then loosely by DFT, which in a few left the potential's cell as it was.", "The energies of the metals with a U, and of O₂, F₂ and Cl₂, each have a shift that is fitted to measured formation enthalpies.", "A label such as Br1 counts that element's sites, in the structure's order.", "Our list of phases has no other structure of this formula, so none was compared.", "r²SCAN+U+rVV10 can choose the wrong magnetic order, or give one to a crystal that really has none."], "caution": "Some of these results are doubtful; see the notes after them.", "structure": {"cell": {"a": 14.364, "b": 12.595, "c": 6.675, "beta": 119.52}, "sites": [["Y", "4e", 0, 0.093, 0.25], ["Cu", "8f", 0.0753, 0.413, 0.1834], ["Br", "8f", 0.1152, 0.4146, 0.61], ["Br", "8f", 0.131, 0.2362, 0.1864], ["Br", "8f", 0.1301, 0.0692, 0.7207]], "relaxed_in": "r²SCAN+U+rVV10 (U = 3 eV on Cu)", "before_relaxation": {"source": "a calculated one from the Alexandria database", "space_group": "C2/c", "cell": {"a": 15.227, "b": 12.902, "c": 7.065, "beta": 113.37}, "sites": [["Y", "4e", 0, 0.0875, 0.25], ["Cu", "8f", 0.0667, 0.4097, 0.1592], ["Br", "8f", 0.1106, 0.4328, 0.5367], ["Br", "8f", 0.1158, 0.2338, 0.1628], ["Br", "8f", 0.1168, 0.065, 0.6708]]}}, "values": {"formation_energy_eV_per_atom": -1.156, "energy_above_hull_meV_per_atom": 56, "band_gap_eV": 0.37, "gap_is_direct": false, "least_direct_gap_eV": 0.41, "density_g_per_cm3": 4.4, "volume_Å3_per_atom": 29.19, "magnetic_order": "antiferromagnetic", "kind_of_order_is_decided_in_this_method": true, "net_moment_μB_per_formula_unit": 0.0, "dimensions_of_bonding": 2, "is_polar": false, "nearest_neighbours_Å": {"Cu–Br": 2.36, "Y–Br": 2.77}, "neighbours": {"Y": "6 Br (2 at 2.77, 2 at 2.79 and 2 at 2.84 Å) [YBr₆ octahedron, angles 84 to 99°]", "Cu": "4 Br (2 at 2.36, 1 at 2.46 and 1 at 2.61 Å) and 1 Cu at 2.71 Å [CuBr₄, with angles of 96 to 139°]", "Br1": "3 Cu (1 at 2.36, 1 at 2.46 and 1 at 2.61 Å)", "Br2": "1 Cu at 2.36 Å and 1 Y at 2.79 Å", "Br3": "2 Y at 2.77 and 2.84 Å (93° apart)"}, "lowest_mixture_of_other_formulas": [{"formula": "YBr3", "space_group": "C2/m", "share_of_atoms": 0.444, "formation_energy_eV_per_atom": -2.13, "structure_is_from": "the Materials Project"}, {"formula": "Cu3Br4", "space_group": "P-43m", "share_of_atoms": 0.389, "formation_energy_eV_per_atom": -0.489, "structure_is_from": "OQMD"}, {"formula": "CuBr2", "space_group": "C2/m", "share_of_atoms": 0.167, "formation_energy_eV_per_atom": -0.451, "structure_is_from": "the Materials Project"}], "energy_above_that_mixture_meV_per_atom": 56}, "notes_on_the_results": {"notes": ["The crystal's relaxation moved far from the starting structure.", "Through its 6 Br, Y shares edges with 2 Y, and corners with 2 Cu. Through its 4 Br, Cu shares edges with 2 Cu, and corners with 1 Y and 2 Cu (Cu–Br–Cu 107°).", "The strongest bonds, judged by their lengths, form layers, and the shortest contact between those is Br–Br at 3.72 Å.", "Started from a learned potential's guess instead, DFT relaxes the crystal into another form, which isn't clearly lower.", "The formation energy is relative to hcp Y (ferromagnetic in r²SCAN+rVV10, unlike the real metal; the moments lower that metal by about 40 meV per Y atom), Cu's fitted energy and solid Br₂.", "Occupations of the d shells' natural orbitals, out of 1 for each spin, with U = 3 eV on Cu: Cu, majority 1.00 × 3, 0.99 × 2 and minority 1.00 × 3, 0.99, 0.77.", "The electrons with a U may settle in several states, and this is the lowest that a search found in this cell.", "The band gap is indirect, from a point near k = (0.36, 0.57, −0.23) to a point near k = (0.82, 0.03, −0.11). The least direct gap lies at a point near k = (0.4, 0.68, −0.19). Here k is in the reciprocal axes of the conventional cell.", "Where a spin is spread over several atoms, as here, the gap in r²SCAN+U+rVV10 was mostly from a tenth to nearly all of HSE06's in our tests."]}, "run_times": {"relaxation_and_ground_state": ["The learned potential PET-MAD, first guess at the structure, which DFT may not use (18 atoms): 10 s on 4 vCPUs (Intel Xeon).", "r²SCAN+U+rVV10 single point, 44 runs: from 8 s (18 atoms, 12 k-points, spin-polarised, light settings) to 2.0 min (36 atoms, 24 k-points, spin-polarised, light settings) on 16 vCPUs, summing to 25 min.", "r²SCAN+U+rVV10 single point (18 atoms, 36 k-points, light settings): 21 s on 4 vCPUs (Intel Xeon).", "r²SCAN+U+rVV10 search for the lowest filling of the orbitals, 4 runs (18 atoms, spin-polarised, light settings): from 53 s to 2.0 min (both of those: 9 k-points) on 4 vCPUs (Intel Xeon), summing to 5.1 min.", "r²SCAN+U+rVV10 relaxation, 9 runs (18 atoms, spin-polarised): from 20 s (32 k-points, 2 steps) to 2.8 min (81 k-points, 5 steps) on 16 vCPUs (Intel Xeon), summing to 11 min.", "r²SCAN+U+rVV10 single point with band energies, 3 runs (18 atoms, 81 k-points, spin-polarised): from 48 s (bands at 68 k-points) to 63 s (bands at 189 k-points) on 16 vCPUs (Intel Xeon), summing to 2.7 min.", "Together these used 11 vCPU-hours."]}}